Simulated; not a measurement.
{"formula": "ZrCoP", "space_group": "P6_3/mmc", "property": "electric field gradients and quadrupole couplings", "method": {"name": "r²SCAN", "program": "dft", "known_error": "In our tests on 74 crystals, 83 quadrupole couplings of various elements lay typically 10% from the measured ones, and within 25% four times in five, though small ones can be far off."}, "notes": ["The gradients are for atoms at rest. Vzz is the tensor's principal value of largest size. A coupling is the size of eQVzz/h, for the isotope's tabulated quadrupole moment Q (Stone, IAEA, INDC(NDS)-0833, 2021).", "The remaining notes are on the crystal's structure and ground state.", "r²SCAN puts the magnetic metals Cr, Fe and Co too low in energy beside many of their compounds, so one that has been made can seem unstable, most of all where that element is among its competing phases."], "caution": "Some of these results are doubtful; see the notes after them.", "values": {"sites": {"Zr": {"Vzz_1e21_V_per_m2": -0.34, "asymmetry": 0.0, "isotope": "91Zr", "quadrupole_coupling_size_MHz": 1.46, "highest_NQR_line_MHz": 0.438}, "Co": {"Vzz_1e21_V_per_m2": 2.62, "asymmetry": 0.0, "Vzz_axis": "along c", "isotope": "59Co", "quadrupole_coupling_size_MHz": 26.6, "highest_NQR_line_MHz": 5.71}, "P": {"Vzz_1e21_V_per_m2": 3.2, "asymmetry": 0.0}}}, "structure": {"cell": {"a": 3.719, "c": 7.322}, "sites": [["Zr", "2a", 0, 0, 0], ["Co", "2c", "1/3", "2/3", 0.25], ["P", "2d", "1/3", "2/3", 0.75]], "relaxed_in": "r²SCAN", "starting_structure": "a calculated one from the Open Quantum Materials Database"}, "ground_state": {"method": "r²SCAN", "program": "dft", "energy_above_hull_meV_per_atom": 55, "magnetic_order": "none"}, "notes_on_the_results": {"notes": ["By Löwdin's projections, Co's d orbitals hold 8.02 electrons, and dxy + dx²−y² − (dxz + dyz)/2 − dz² is −0.04, with z along the axis of Vzz. These counts move charge from anions to cations, so they compare only between sites with like neighbours, and to about 0.03 electron. A positive imbalance makes Vzz more positive, but uneven p orbitals, which aren't counted, often outweigh it.", "At Zr and P, a coarser mesh of k-points may change the gradient by up to a quarter, or by 0.04 × 10²¹ V/m² where it is small.", "The remaining notes are on the crystal's structure and ground state.", "The crystal lies 55 meV per atom above another structure of this formula, one from the Materials Project in space group Pnma."]}, "run_times": {"this_property": ["r²SCAN single point with electric field gradients, 2 runs (6 atoms): 26 s (2,601 k-points) and 42 s (5,324 k-points) on 4 vCPUs (Intel Xeon).", "r²SCAN single point (6 atoms, 1,183 k-points): 18 s on 4 vCPUs (Intel Xeon).", "Together these used 5.7 vCPU-minutes."]}}